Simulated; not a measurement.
{"formula": "La5Bi3", "space_group": "P6_3/mcm", "property": "surface energy and work function", "of": {"face": "(1 0 -1 1)", "termination": "half a plane of La, with Bi at 0.69 Å beneath it as cut"}, "method": {"name": "r²SCAN+rVV10 on a slab", "program": "dft", "known_error": "In our r²SCAN tests on four faces of Fe and Ni, work functions were 0.25 to 1.0 eV too low, and Fe's mean surface energy matched measurement; other magnets' are untested."}, "notes": ["Those differ slightly, which adds to the error of any difference between the runs, and can by itself fail a check.", "The slab was started in the crystal's magnetic order, and no other was tried at the face.", "The surface stress is rough: in our test on one face of a metal, it went from 0.8 to 1.9 N/m with the mesh and the thickness.", "The cut leaves half of one plane on each side, and a face that ends in a whole plane can have very different values.", "The cut breaks 17.3 La–La (3.35 to 4.23 Å) and 15.4 La–Bi (3.28 to 3.59 Å) bonds per nm², for the two new faces together.", "The slab is bare and stoichiometric. A learned potential (PET-OMat) chose its cut and starting positions, from which r²SCAN+rVV10 relaxed it. A reconstruction may have been missed, and no other thickness was tried.", "The values leave out spin–orbit coupling."], "caution": "The crystal's structure or ground state is in some doubt; see the notes after the results.", "values": {"surface_energy_J_per_m2": 0.96, "work_function_eV": 2.91, "tensile_surface_stress_averaged_over_directions_N_per_m": 0.8, "outer_atoms_move_out_from_slab_middle_A": {"La": -0.33}}, "structure": {"cell": {"a": 9.688, "c": 6.7}, "sites": [["La", "4d", "1/3", "2/3", 0], ["La", "6g", 0.2522, 0, 0.25], ["Bi", "6g", 0.6156, 0, 0.25]], "relaxed_in": "r²SCAN+rVV10", "starting_structure": "a calculated one from the Materials Project", "slab": {"atoms": 32, "thickness_A": 10.5, "surface_cell": {"a": 9.69, "b": 11.78, "gamma": 65.7}}}, "ground_state": {"method": "r²SCAN+rVV10", "program": "dft", "energy_above_hull_meV_per_atom": 12, "magnetic_order": "ferromagnetic", "kind_of_order_is_decided_in_this_method": false}, "notes_on_the_results": {"notes": ["Another cut of this face gives 0.99 J/m², as the mean of its two sides.", "The remaining notes are on the crystal's structure and ground state.", "Learned potentials relaxed some other structures of this formula and put them higher, and DFT didn't calculate them, so one may still be lower.", "The magnetic order is undecided, since the lowest states are too close to rank with confidence. DFT often gives a metal weak moments that the real one lacks, so this one's may not be real."]}, "run_times": {"this_property": ["The learned potential PET-OMat, first guess at the structure, which DFT may not use (16 atoms): 13 s on 4 vCPUs (AMD EPYC).", "The learned potential PET-OMat, screening and relaxations of candidate slabs, 3 runs (at most 96 atoms): from 32 s (1 face) to 3.4 min (11 faces) on 16 vCPUs (AMD EPYC), summing to 4.7 min.", "r²SCAN+rVV10 relaxation in a fixed cell, 4 runs (32 atoms, spin-polarised, cell with vacuum): from 1.7 min to 9.2 min (both of those: 16 k-points, 5 steps) on 16 vCPUs (AMD EPYC), summing to 20 min.", "r²SCAN+rVV10 single point, 6 runs (spin-polarised): from 80 s (16 atoms, 360 k-points) to 7.8 min (32 atoms, 54 k-points, cell with vacuum) on 16 vCPUs (AMD EPYC), summing to 23 min.", "r²SCAN+rVV10 single point (16 atoms, 432 k-points, spin-polarised): 7 s on one H100 GPU.", "r²SCAN+rVV10 relaxation in a fixed cell (32 atoms, 16 k-points, spin-polarised, cell with vacuum, 4 steps): 13 min on 16 vCPUs (AMD EPYC).", "r²SCAN+rVV10 single point (32 atoms, 30 k-points, spin-polarised, cell with vacuum): 41 min on 16 vCPUs (AMD EPYC).", "Together these used 27 vCPU-hours and 7 s of an H100.", "These runs were for 5 cuts of its faces together."]}}